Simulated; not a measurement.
{"material": "amorphous In₆₆Ga₂₄Sn₁₀ oxide", "nominal_atomic_percent": {"Ga": 9.41, "In": 25.88, "O": 60.78, "Sn": 3.92}, "how_its_cells_were_made": "The learned potential PET-MAD-S 1.6 cooled 6 melts of about 100 atoms (starting temperature 3400 to 3900 K) at 76 to 250 K/ps, with its pressure corrected to DFT's, to 45% of their starting temperature, and then to 300 K in a few ps. VASP, in r²SCAN+rVV10 without spin, then relaxed each glass's atoms and volume at 0 K. Springs kept the hot anions from pairing. So fast a quench leaves more disorder than a real glass has, and the composition may really crystallise or unmix.", "cell": "Number 1 of 6. One cell's values scatter about the glass's.", "atoms_in_the_cell": {"Ga": 9, "In": 25, "O": 59, "Sn": 4}, "structure": {"method": "A learned potential's quench, last relaxed in r²SCAN+rVV10 by our DFT code.", "cubic_cell_side_angstrom": 10.768, "positions_angstrom": {"Ga": [[0.44, 0.02, 1.23], [3.0, 6.34, 6.02], [6.17, 6.75, 5.22], [1.55, 6.51, 1.04], [4.26, 6.89, 9.84], [4.04, 6.46, 2.84], [5.17, 1.63, 2.34], [5.55, 4.72, 8.37], [10.41, 10.59, 4.4]], "In": [[2.49, 0.81, 6.08], [9.83, 3.74, 2.06], [2.84, 0.91, 9.43], [6.19, 9.99, 9.58], [7.6, 6.96, 8.26], [4.91, 9.3, 3.86], [7.02, 7.07, 1.25], [1.89, 8.71, 3.68], [3.93, 9.68, 0.78], [1.98, 2.11, 2.79], [5.69, 1.76, 7.9], [2.29, 3.98, 8.34], [9.73, 1.32, 6.96], [9.82, 6.98, 3.05], [7.93, 10.11, 1.92], [7.16, 9.58, 6.24], [9.59, 9.71, 9.33], [1.56, 8.55, 8.96], [4.38, 3.73, 5.09], [4.24, 4.27, 0.65], [10.76, 2.63, 10.08], [0.4, 4.32, 5.24], [10.02, 7.73, 6.29], [7.71, 1.32, 4.33], [4.02, 9.04, 7.2]], "O": [[2.43, 7.15, 10.3], [0.32, 4.46, 9.07], [10.73, 8.78, 4.58], [2.16, 4.67, 6.35], [10.66, 7.93, 10.1], [8.34, 8.19, 2.44], [10.39, 1.0, 8.85], [7.75, 9.1, 8.47], [0.79, 7.72, 2.18], [1.86, 10.26, 0.06], [1.18, 10.71, 2.97], [3.7, 2.52, 1.66], [0.69, 3.69, 3.35], [3.16, 9.78, 5.16], [7.6, 1.95, 6.44], [2.09, 2.71, 9.96], [6.84, 1.16, 1.54], [3.0, 2.27, 4.63], [9.62, 6.43, 7.87], [10.74, 5.44, 0.89], [5.89, 2.46, 3.91], [3.83, 4.97, 9.32], [5.57, 6.6, 8.47], [5.59, 10.53, 7.41], [5.76, 7.27, 3.42], [4.3, 0.05, 2.55], [4.67, 0.54, 10.32], [2.84, 5.44, 1.75], [9.24, 0.47, 3.15], [10.71, 9.18, 7.64], [7.18, 5.11, 5.0], [7.8, 7.54, 6.1], [9.8, 3.44, 6.51], [2.76, 6.84, 4.3], [5.14, 6.32, 0.66], [0.42, 1.93, 1.29], [0.5, 1.07, 5.53], [4.72, 5.72, 5.93], [4.88, 4.79, 3.3], [3.57, 8.31, 2.33], [4.36, 8.75, 9.49], [2.47, 10.28, 7.93], [6.72, 10.26, 4.18], [5.65, 3.19, 9.56], [5.59, 3.55, 6.84], [9.56, 10.36, 0.52], [5.39, 8.38, 5.81], [8.93, 3.23, 0.18], [3.39, 2.07, 7.59], [8.14, 6.55, 10.28], [7.33, 1.06, 9.29], [6.37, 9.13, 0.75], [8.27, 5.48, 2.31], [2.62, 7.46, 7.39], [6.24, 3.7, 1.28], [10.28, 6.13, 4.89], [8.94, 10.57, 5.79], [7.48, 4.76, 8.16], [8.49, 3.15, 3.62]], "Sn": [[10.03, 6.04, 9.82], [6.85, 4.26, 3.13], [7.13, 2.42, 10.74], [7.85, 3.94, 6.44]]}}, "density": {"method": "The volume that VASP's r²SCAN+rVV10 gave after the learned potential's quench.", "known_error": "It was 4% from the measured density (root mean square) in 45 oxide glasses and dense films.", "g_per_cm3": 6.54}, "thermal_conductivity": {"method": "Calculated by the harmonic theory of Allen and Feldman, in r²SCAN+rVV10 without spin, by our plane-wave PAW DFT code. That relaxed the cell's atoms again at its volume, to 0.003 eV/Å, and found its force constants by perturbation theory, at 500 eV and Γ. They were interpolated to 4×4×4 wavevectors, with the long-ranged forces of the Born charges. A mode's diffusivity sums its couplings to the others by the heat flux, and we gave that sum's delta function a Gaussian's standard deviation of 1 meV, which is four spacings of the lower half of the modes. The modes have Bose–Einstein statistics, and the structure is frozen at every temperature. Anharmonicity, the long free paths of sound waves, any electrons' heat and a film's interfaces are left out.", "known_error": "It usually reads low, and it failed its check on films. For about 55 bulk oxide glasses at room temperature, it gave a median 0.8 of the measured value, and 0.65 to 1.1 for eight in ten. About a quarter of those were measured as diffusivities, which we multiplied by our own heat capacities. For 19 oxide and nitride films the median was 0.8 too, but that range was 0.5 to 1.6, and it predicted the changes between one laboratory's films no better than assuming none. In–Zn and In–Ga–Zn oxides read 0.45 to 0.75, and no oxide of Hf or Zr could be checked. Other temperatures are nearly unchecked, and the cold values can be much lower still, as Si₃N₄'s was at 100 K.", "at_300_k_w_per_m_k": 0.767, "along_x_y_and_z_at_300_k_w_per_m_k": [0.736, 0.799, 0.767], "by_temperature_w_per_m_k": {"100 K": 0.427, "150 K": 0.563, "200 K": 0.657, "250 K": 0.722, "300 K": 0.767, "400 K": 0.821, "500 K": 0.851, "600 K": 0.868}}, "dielectric_response": {"method": "Perturbation theory in r²SCAN+rVV10 by our DFT code, on a shifted 2×2×2 mesh, with the ions' part from the harmonic modes at Γ. One soft mode can dominate that part in a cell.", "known_error": "These weren't themselves checked against measurements. In 356 oxide cells both constants were a median 2% above those of a method in VASP, whose static constant erred by about 25% against measured oxides. That one was 1.6 to 1.8 times too high for five of nine films with much La or Zr, and only 0.4 to 0.6 of the four highest measured constants, those of Nb₂O₅, SrTa₂O₆, LaLuO₃ and a bismuth borate.", "electronic_dielectric_constant": 4.33, "static_dielectric_constant": 16.6, "mean_born_charges_e": {"Ga": 3.02, "In": 3.27, "O": -2.11, "Sn": 3.86}}, "notes_on_the_results": {"remarks": ["1 of the 6 melts showed Bragg peaks at first, and ended amorphous only when cooled again, faster."]}, "run_times": ["r²SCAN+rVV10 relaxation, perturbation theory with a field and Allen–Feldman sums in our DFT code (97 atoms): 555 s on 16 vCPUs (AMD EPYC)."]}